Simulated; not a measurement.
{"formula": "Nb2CoIr9", "space_group": "P4/mmm", "property": "electric field gradients and quadrupole couplings", "method": {"name": "r²SCAN", "program": "dft", "known_error": "These runs use the DFT code's usual PAW data, as the ground state did."}, "notes": ["The gradients are for atoms at rest. Vzz is the tensor's principal value of largest size. A coupling is the size of eQVzz/h, for the isotope's tabulated quadrupole moment Q (Stone, IAEA, INDC(NDS)-0833, 2021). A site's number counts its element's sites in the structure's order.", "Spin–orbit coupling is left out, which can move the gradients at and beside Ir. In our tests it moved some heavy elements' by next to nothing, and Bi's in Bi₂Se₃ by over half.", "The gradients are those of the magnetic state, whose order, uneven filling of the orbitals or slight distortion can give a site a gradient or an asymmetry that the structure's symmetry forbids. Where it makes a site's atoms differ, the largest is given. An NQR line leaves out the hyperfine field of that order, which would split it.", "The remaining notes are on the crystal's structure and ground state.", "r²SCAN puts the magnetic metals Cr, Fe and Co too low in energy beside many of their compounds, so one that has been made can seem unstable, most of all where that element is among its competing phases.", "r²SCAN can give a metal moments that are too large, or that the real one lacks, and can choose the wrong order."], "caution": "Some of these results are doubtful; see the notes after them.", "values": {"sites": {"Nb": {"Vzz_1e21_V_per_m2": -0.73, "asymmetry": 0.0, "isotope": "93Nb", "quadrupole_coupling_size_MHz": 5.62, "highest_NQR_line_MHz": 0.937}, "Co": {"Vzz_1e21_V_per_m2": -5.07, "asymmetry": 0.0, "isotope": "59Co", "quadrupole_coupling_size_MHz": 51.5, "highest_NQR_line_MHz": 11.0}, "Ir1": {"Vzz_1e21_V_per_m2": -8.38, "asymmetry": 0.0, "Vzz_axis": "along c", "isotope": "191Ir", "quadrupole_coupling_size_MHz": 165, "highest_NQR_line_MHz": 82.7}, "Ir2": {"Vzz_1e21_V_per_m2": -1.83, "asymmetry": 0.2, "Vzz_axis": "at right angles to c", "isotope": "191Ir", "quadrupole_coupling_size_MHz": 36.2, "highest_NQR_line_MHz": 18.2}, "Ir3": {"Vzz_1e21_V_per_m2": -3.52, "asymmetry": 0.0, "Vzz_axis": "along c", "isotope": "191Ir", "quadrupole_coupling_size_MHz": 69.4, "highest_NQR_line_MHz": 34.7}, "Ir4": {"Vzz_1e21_V_per_m2": -4.25, "asymmetry": 0.68, "Vzz_axis": "at right angles to c", "isotope": "191Ir", "quadrupole_coupling_size_MHz": 83.9, "highest_NQR_line_MHz": 45.1}}}, "structure": {"cell": {"a": 3.871, "c": 11.571}, "sites": [["Nb", "2g", 0, 0, 0.3283], ["Co", "1a", 0, 0, 0], ["Ir", "1c", 0.5, 0.5, 0], ["Ir", "2e", 0, 0.5, 0.5], ["Ir", "2h", 0.5, 0.5, 0.3319], ["Ir", "4i", 0, 0.5, 0.1629]], "relaxed_in": "r²SCAN", "starting_structure": "a calculated one from the Alexandria database"}, "ground_state": {"method": "r²SCAN", "program": "dft", "energy_above_hull_meV_per_atom": 35, "magnetic_order": "antiferromagnetic"}, "notes_on_the_results": {"notes": ["At Ir1, a coarser mesh of k-points changes the gradient by 8%.", "At Ir4, a coarser mesh of k-points changes the gradient by 5%.", "By Löwdin's projections in the DFT code, Ir1's d orbitals hold 7.91 electrons, and dxy + dx²−y² − (dxz + dyz)/2 − dz² is +0.03, with z along the axis of Vzz; Ir3's d orbitals hold 7.89 electrons, and dxy + dx²−y² − (dxz + dyz)/2 − dz² is +0.04, with z along the axis of Vzz; Ir4's d orbitals hold 7.91 electrons, and dxy + dx²−y² − (dxz + dyz)/2 − dz² is +0.05, with z along the axis of Vzz. These counts move charge from anions to cations, so they compare only between sites with like neighbours, and to about 0.03 electron. A positive imbalance makes Vzz more positive, but uneven p orbitals, which aren't counted, often outweigh it.", "The gradient at Ir1, Ir2, Ir3 and Ir4 is less sure than the known error says.", "At Nb and Co, a coarser mesh of k-points may change the gradient by up to a quarter, or by 0.04 × 10²¹ V/m² where it is small."]}, "run_times": {"this_property": ["r²SCAN single point with electric field gradients (24 atoms, 576 k-points, spin-polarised): 4.4 min on 16 vCPUs (Intel Xeon).", "r²SCAN single point with electric field gradients on a coarser k-mesh as a check (24 atoms, 324 k-points, spin-polarised): 6.1 min on 16 vCPUs (Intel Xeon).", "r²SCAN single point (24 atoms, 324 k-points, spin-polarised): 95 s on 16 vCPUs (Intel Xeon).", "Together these used 3.2 vCPU-hours."]}}